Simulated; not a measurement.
{"formula": "Cs3AgCa2Cl9", "space_group": "P-3m1", "property": "relaxed structure and formation energy", "method": {"name": "r²SCAN+rVV10", "program": "dft"}, "notes": ["A learned potential took the relaxation's first steps, and DFT finished it. No distortion of lower symmetry was looked for, except any that an order of spins or orbitals brings, so the crystal may be unstable against one.", "The hull is built from a list of measured and predicted phases of these elements, in the same method. Most of those were relaxed by a learned potential and then loosely by DFT, which in a few left the potential's cell as it was.", "In our tests the cohesive energies of 22 transition metals missed by 0.4 eV per atom on average, and a compound carries its elements' errors in proportion.", "The states at the Fermi level are averaged over about 0.1 eV.", "A label such as Cs1 counts that element's sites, in the structure's order.", "The formation energy is relative to bcc Cs, fcc Ag, fcc Ca and Cl₂ molecules.", "Our list of phases has no other structure of this formula, so none was compared.", "Without a U, r²SCAN+rVV10 can turn an insulating oxide or halide with moments into a metal.", "r²SCAN+rVV10 can give a metal moments that are too large, or that the real one lacks, and can choose the wrong order."], "caution": "Some of these results are doubtful; see the notes after them.", "values": {"formation_energy_eV_per_atom": -2.212, "energy_above_hull_meV_per_atom": 53, "cohesive_energy_eV_per_atom": 3.66, "band_gap_eV": 0.0, "states_at_fermi_level_per_eV_per_atom": 0.53, "unenhanced_sommerfeld_coefficient_mJ_per_K2_per_mol_of_atoms": 1.25, "density_g_per_cm3": 3.38, "volume_Å3_per_atom": 29.7, "magnetic_order": "ferromagnetic", "kind_of_order_is_decided_in_this_method": false, "net_moment_μB_per_formula_unit": 1.0, "dimensions_of_bonding": 3, "is_polar": false, "nearest_neighbours_Å": {"Ag–Cl": 2.58, "Ca–Cl": 2.67, "Cs–Cl": 3.7}, "neighbours": {"Cs1": "12 Cl (6 at 3.74 and 6 at 3.77 Å) [CsCl₁₂ cuboctahedron]", "Cs2": "12 Cl (3 at 3.70, 6 at 3.74 and 3 at 3.78 Å) [CsCl₁₂ cuboctahedron]", "Ag": "6 Cl at 2.58 Å [AgCl₆ octahedron]", "Ca": "6 Cl (3 at 2.67 and 3 at 2.69 Å) [CaCl₆ octahedron]", "Cl1": "2 Ca at 2.67 Å (180° apart) and 4 Cs (2 at 3.74 and 2 at 3.78 Å)", "Cl2": "1 Ag at 2.58 Å, 1 Ca at 2.69 Å and 4 Cs (1 at 3.70, 2 at 3.74 and 1 at 3.77 Å)"}, "lowest_mixture_of_other_formulas": [{"formula": "CsCaCl3", "space_group": "Pm-3m", "share_of_atoms": 0.667, "formation_energy_eV_per_atom": -2.691, "structure_is_from": "the Materials Project"}, {"formula": "CsAgCl3", "space_group": "I4/mmm", "share_of_atoms": 0.333, "formation_energy_eV_per_atom": -1.413, "structure_is_from": "the Materials Project"}], "energy_above_that_mixture_meV_per_atom": 53}, "structure": {"cell": {"a": 7.478, "c": 9.201}, "sites": [["Cs", "1a", 0, 0, 0], ["Cs", "2d", "1/3", "2/3", 0.3377], ["Ag", "1b", 0, 0, 0.5], ["Ca", "2d", "1/3", "2/3", 0.8294], ["Cl", "3e", 0.5, 0, 0], ["Cl", "6i", 0.1634, 0.8366, 0.6607]], "relaxed_in": "r²SCAN+rVV10", "before_relaxation": {"source": "a calculated one from the Alexandria database", "space_group": "P-3m1", "cell": {"a": 7.631, "c": 9.385}, "sites": [["Cs", "1a", 0, 0, 0], ["Cs", "2d", "1/3", "2/3", 0.3391], ["Ag", "1b", 0, 0, 0.5], ["Ca", "2d", "1/3", "2/3", 0.8306], ["Cl", "3e", 0.5, 0, 0], ["Cl", "6i", 0.164, 0.836, 0.6616]]}}, "notes_on_the_results": {"notes": ["Through its 6 Cl, Ag shares corners with 6 Ca. Through its 6 Cl, Ca shares corners with 3 Ag and 3 Ca (Ca–Cl–Ca 180°). That count leaves out Cs.", "The magnetic order is undecided, since the lowest states are too close to rank with confidence.", "The Ag ions lie on a symmetry axis and, by a rough count from the net moment, may have their d level partly filled. Uniform strains that split it led to no clearly lower state, but no run started from a Jahn–Teller distortion that alternates from ion to ion. So r²SCAN+rVV10 could have missed a gap that needs such a distortion, or an order of the orbitals or charges.", "Its Fermi level lies less than 0.1 eV below a gap of about 5.0 eV, with 1 hole between them for every 15 atoms."], "on_the_method": {"known_error": "On compounds with a large volume per atom in our tests, it missed measured formation enthalpies by 0.06 eV per atom and volumes by 1.7% on average. Its competing phases and elements may have used any of our builds. Put on one zero, their energies agreed within 0.13 meV per atom in nine of ten, but about one magnetic run in fifty ended in another state."}}, "run_times": {"relaxation_and_ground_state": ["The learned potential PET-MAD, first guess at the structure, which DFT may not use (15 atoms): 10 s on 4 vCPUs (AMD EPYC).", "r²SCAN+rVV10 single point, 2 runs (15 atoms): 23 s (100 k-points, light settings) and 29 s (18 k-points, spin-polarised) on 4 vCPUs (Intel Xeon).", "r²SCAN+rVV10 single point, 12 runs (spin-polarised): from 7 s (15 atoms, 100 k-points, light settings) to 2.4 min (60 atoms, 48 k-points, light settings) on 16 vCPUs (Intel Xeon), summing to 6.5 min.", "r²SCAN+rVV10 relaxation (15 atoms, 100 k-points, spin-polarised, 5 steps): 27 s on 16 vCPUs (Intel Xeon).", "r²SCAN+rVV10 single point with band energies, 2 runs (15 atoms, 288 k-points, spin-polarised): 38 s (bands at 24 k-points) and 81 s (bands at 84 k-points) on 16 vCPUs (Intel Xeon).", "Together these used 2.4 vCPU-hours."]}}